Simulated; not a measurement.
{"material": "amorphous HfO₂", "defect": "Sr in place of Hf", "method": "These results are calculated by density functional theory, in the hybrid HSE06 unless a key names another functional. The film is modelled by 6 periodic cells, with no surface, which were chosen from 12 for a low energy and a wide gap. First the learned potential PET-MAD-S 1.6 quenched them from the melt at about 70 K/ps, with springs to keep hot anions from pairing. r²SCAN then aged each by keeping whichever of over 100 local disturbances lowered it, and r²SCAN+rVV10 relaxed it to zero stress. Plain r²SCAN then relaxed its atoms once more. Each site is a random Hf atom of a cell. The film only relaxes about the defect, and isn't melted or annealed with it, so an impurity that was there during growth may be bonded otherwise. Our plane-wave PAW DFT code relaxed each charge at fixed volume and spin, first in r²SCAN (500 eV) from distorted starts and from the neighbouring charges' structures, and then in HSE06 (450 eV) from the best of those, at Γ. Spin–orbit coupling and zero-point motion are left out. Charged cells have Kumagai and Oba's correction, and vertical levels that of Gake et al., both in our own code, with the film's dielectric constants from perturbation theory in r²SCAN, at Γ in one to three of its cells.", "known_error": "In our tests, mostly on vacancies, H and main-group guests in oxides and nitrides, a site's thermodynamic level in HSE06 moved by 0.05 eV in VASP at the same structures (root mean square), by 0.2 in a cell four times as large, and by 0.2 with 60% more starts, which moved a mean of six sites by 0.1. Most hardly moved, and a few by 1 eV or more. Those starts moved HSE06's vertical levels by 0.4 eV, and formation energies in both HSE06 and r²SCAN by 0.2, apart from two sites in Si₃N₄. Where we compared them, HSE06's gaps of such cells lay from about 1.5 eV under measured ones (SiO₂ and AlN) to about 1 over (Nb₂O₅), so whether a level near an edge is in a real film's gap isn't settled.", "check_against_measurements": "In HSE06, eleven vertical levels in amorphous oxides were 0.9 eV from measured absorption, photoemission and detrapping energies (root mean square), which misses our bar of 0.6, though an absorption also has the attraction that these leave out. The error in a change was 1.2 eV, against 2.1 for predicting none. HSE06's thermodynamic levels in two silicate glasses failed against redox potentials in melts: under 80% of pairs were in order, and changes were worse than predicting none. A melt compensates each charge and these cells don't, and the errors follow the defect's charge, by about 1 eV for each unit.", "definitions": "A level is the Fermi level at which two relaxed charges are equal in energy, whatever barrier lies between them. A vertical level keeps the atoms of its first charge, and has no attraction between electron and hole. Each method's edges are its own highest filled and lowest empty levels of the same cell with nothing added. They can be tail states, and they and the film's own traps can lie on the miscoordinated atoms that a fast quench leaves. U is the level at which a charge gains an electron less that at which it loses one. It is given only at sites where every carrier is on or beside the defect, and the spin on the Sr changes in both steps with no bond between anions made or broken, so its mean needn't be the difference of the mean levels. A carrier counts as spread if under about half of it lies in a sphere of 15 atoms' volume. So small a cell can't hold a shallow, hydrogen-like state. A state with no unpaired electron is spin-restricted. Each method has its own state of each charge, which is the lowest that it found, except that one with a spread carrier has to be 0.7 eV lower to count, and one with a carrier trapped elsewhere 0.5 eV. Charges that weren't tried can be lower, as the film itself can trap further carriers. A bond is any contact within 0.45 Å of the covalent radii's sum that no third atom bridges at over 80°. Formation energies have the Fermi level at the method's own valence edge, and exchange atoms with fcc Sr and hcp Hf. They leave out what the glass itself gained, where undoing the defect shows a gain. If the Sr held all the change, its formal valence would be the charge plus 4. An atom's spin or share is that in its Voronoi cell.", "charges_tried": ["0", "−1", "−2"], "site": "1 of 6", "place_angstrom": [9.37, 0.56, 10.02], "bonds_of_the_Hf_that_was_there_in_r2scan": "O at 2.06, O at 2.07, O at 2.12, O at 2.15, O at 2.16, O at 2.16, O at 2.20 Å", "the_host_cells_atoms_by_number_of_bonds_in_r2scan": {"Hf": {"6": 14, "7": 14, "8": 8}, "O": {"2": 1, "3": 41, "4": 29, "5": 1}}, "structure_before_relaxing_made_from_the_r2scan_host": {"lattice_angstrom": [[10.566, 0.143, -0.157], [0.142, 10.863, -0.103], [-0.16, -0.101, 11.085]], "positions_angstrom": {"Hf1": [2.83, 9.88, 4.2], "Hf2": [1.1, 7.46, 5.82], "Hf3": [1.39, 3.92, 6.67], "Hf4": [3.85, 0.9, 6.82], "Hf5": [7.63, 8.93, 0.02], "Hf6": [0.51, 0.97, 2.54], "Hf7": [5.43, 5.91, 0.82], "Hf8": [6.88, 2.79, 9.57], "Hf9": [0.2, 3.37, 9.79], "Hf10": [7.76, 5.95, 9.0], "Hf11": [4.7, 8.28, 9.58], "Hf12": [6.27, 1.46, 5.02], "Hf13": [2.4, 4.17, 1.29], "Hf14": [4.3, 10.54, 1.34], "Hf15": [9.91, 8.02, 3.05], "Hf16": [9.15, 10.54, 5.29], "Hf17": [3.37, 2.3, 9.87], "Hf18": [4.66, 7.24, 6.59], "Hf19": [7.89, 0.35, 2.36], "Hf20": [6.86, 10.21, 8.13], "Hf21": [10.09, 8.23, 8.78], "Hf22": [8.76, 3.55, 6.16], "Hf23": [6.33, 8.5, 3.11], "Hf24": [0.06, 4.59, 3.46], "Hf25": [2.98, 2.38, 4.25], "Hf26": [1.3, 10.69, 7.79], "Hf27": [5.25, 2.62, 1.64], "Hf28": [8.43, 3.65, 1.19], "Hf29": [0.07, 6.25, 0.44], "Hf30": [7.87, 7.48, 5.91], "Hf31": [2.57, 5.91, 9.0], "Hf32": [5.49, 4.24, 6.86], "Hf33": [1.37, 9.25, 11.39], "Hf34": [6.95, 5.21, 3.91], "Hf35": [3.57, 5.76, 3.68], "O36": [3.37, 9.23, 10.92], "O37": [9.57, 8.49, 5.09], "O38": [4.22, 0.54, 4.81], "O39": [8.63, 4.25, 3.15], "O40": [2.27, 2.12, 6.36], "O41": [9.65, 5.28, 9.69], "O42": [1.65, 5.54, 2.61], "O43": [7.63, 1.1, 8.89], "O44": [7.4, 4.0, 7.93], "O45": [3.64, 5.94, 1.58], "O46": [0.39, 12.24, 8.94], "O47": [6.81, 3.52, 5.24], "O48": [5.11, 5.43, 5.17], "O49": [10.19, 3.73, 7.6], "O50": [8.99, 2.66, 10.37], "O51": [10.46, 3.65, 5.08], "O52": [4.62, 2.68, 5.79], "O53": [3.1, 7.26, 5.18], "O54": [4.35, 1.15, 11.2], "O55": [5.33, 8.9, 7.7], "O56": [0.48, 11.11, 0.58], "O57": [2.15, -0.59, 2.12], "O58": [1.9, 2.61, -0.04], "O59": [2.14, 3.74, 8.69], "O60": [1.23, 8.68, 4.12], "O61": [7.28, 10.46, 4.15], "O62": [7.04, 4.73, 10.56], "O63": [3.84, 1.41, 2.5], "O64": [6.16, 7.8, 1.01], "O65": [2.97, 0.69, 8.67], "O66": [1.38, 2.88, 2.81], "O67": [6.01, 9.84, 10.01], "O68": [10.43, 4.32, 0.96], "O69": [8.49, 10.78, 0.35], "O70": [8.93, 7.05, 7.67], "O71": [0.64, 8.7, 7.35], "O72": [0.51, 8.13, 1.46], "O73": [8.61, 9.6, 9.19], "O74": [5.5, 6.5, 3.01], "O75": [8.98, 7.48, 10.52], "O76": [10.68, 6.4, 4.44], "O77": [6.57, 1.85, 3.04], "O78": [4.28, 3.85, 0.23], "O79": [2.4, 4.37, 4.91], "O80": [1.57, 5.08, 10.73], "O81": [3.95, 5.31, 7.51], "O82": [3.97, 3.81, 2.96], "O83": [7.83, 7.12, 3.82], "O84": [8.25, 5.44, 5.61], "O85": [5.99, 8.08, 5.23], "O86": [9.84, 10.76, 3.3], "O87": [0.06, 11.17, 6.43], "O88": [6.11, -0.6, 1.78], "O89": [9.62, 6.34, 2.04], "O90": [6.39, 6.3, 7.3], "O91": [4.21, 6.37, 10.19], "O92": [3.28, 7.69, 8.19], "O93": [6.61, 7.43, 9.67], "O94": [6.91, 2.36, 0.45], "O95": [5.85, 0.65, 6.95], "O96": [9.22, 1.97, 2.02], "O97": [1.09, 7.4, 10.07], "O98": [8.2, 1.56, 5.74], "O99": [6.47, 4.42, 1.95], "O100": [8.0, 9.49, 6.66], "O101": [0.52, 9.84, 9.56], "O102": [8.29, 8.94, 2.13], "O103": [1.32, 5.94, 7.26], "O104": [1.69, 0.76, 4.18], "O105": [2.78, 10.13, 6.31], "O106": [4.37, 9.18, 3.05], "O107": [5.03, 2.86, 8.65], "Sr108": [9.37, 0.56, 10.02]}}, "gap_in_hse06_ev": 5.63, "gap_in_r2scan_ev": 4.49, "levels": [{"charges": "0/−1", "above_valence_edge_in_hse06_ev": 2.21, "below_conduction_edge_in_hse06_ev": 3.42, "above_valence_edge_in_r2scan_ev": 1.3, "notes_on_hse06": ["Here a carrier lies mainly on the film's atoms beyond the defect's first neighbours at charge 0, in a trap that the film has anyway or that the defect made."]}, {"charges": "−1/−2", "above_valence_edge_in_hse06_ev": 1.53, "below_conduction_edge_in_hse06_ev": 4.11, "above_valence_edge_in_r2scan_ev": 0.74, "notes_on_hse06": ["Here the spin changes on the atoms beside the Sr, and hardly on the Sr itself."]}, {"charges": "0/−2", "above_valence_edge_in_hse06_ev": 1.87, "below_conduction_edge_in_hse06_ev": 3.77, "above_valence_edge_in_r2scan_ev": 1.02, "notes_on_hse06": ["Here a carrier lies mainly on the film's atoms beyond the defect's first neighbours at charge 0, in a trap that the film has anyway or that the defect made."]}], "vertical_levels": [{"from_charge": "−1", "to_charge": "−2", "above_valence_edge_in_hse06_ev": 3.11, "below_conduction_edge_in_hse06_ev": 2.52}, {"from_charge": "−2", "to_charge": "−1", "above_valence_edge_in_hse06_ev": 0.19, "below_conduction_edge_in_hse06_ev": 5.44}], "states_in_hse06": [{"charge": "0", "unpaired_electrons": 0, "carriers": "some trapped elsewhere in the film", "lowest_of_the_charges_tried_at_fermi_levels": "below 1.87 eV", "formation_energy_in_r2scan_ev": 6.35, "bonds_of_the_added_Sr": "O at 2.32, O at 2.34, O at 2.35, O at 2.38, O at 2.39, O at 2.46, O at 2.62 Å", "new_bonds_between_anions": ["O45–O74 at 1.44 Å"], "trapped_pairs": [{"what": "two holes, in a new bond", "mainly_on": [{"atom": "O45", "from_the_added_atom_angstrom": 7.9, "bonds": "O at 1.44, Hf at 2.15, Hf at 2.19 Å"}, {"atom": "O74", "from_the_added_atom_angstrom": 8.1, "bonds": "O at 1.44, Hf at 2.10, Hf at 2.30, Hf at 2.41 Å"}]}], "other_minima": [{"uncorrected_energy_over_this_in_hse06_ev": 0.85, "unpaired_electrons": 0, "carriers": "on or beside the defect"}, {"uncorrected_energy_over_this_in_hse06_ev": 0.85, "unpaired_electrons": 0, "carriers": "on or beside the defect"}], "unpaired_electrons_tried_in_either_method": [0, 2], "starts": {"HSE06": 4, "r²SCAN": 24}, "largest_force_ev_per_angstrom": 0.02, "relaxed_positions_of_atoms_that_moved_over_0.15_angstrom": {"Hf7": [5.66, 5.96, 0.4], "Hf17": [3.06, 2.1, 9.69], "Hf35": [3.46, 5.7, 3.89], "O41": [9.74, 5.36, 9.59], "O42": [1.8, 5.55, 2.55], "O43": [7.36, 1.12, 8.79], "O45": [4.31, 6.41, 2.05], "O46": [1.19, 12.39, 8.95], "O50": [8.89, 2.92, 10.22], "O54": [4.25, 1.28, 11.16], "O56": [0.57, 11.02, 0.68], "O64": [6.39, 7.64, 1.23], "O65": [3.27, 0.38, 8.63], "O73": [8.47, 9.4, 9.19], "O74": [5.21, 6.61, 3.16], "O75": [8.87, 7.38, 10.52], "O78": [4.27, 4.09, 0.33], "O81": [4.06, 5.4, 7.65], "O83": [7.67, 7.04, 3.82], "O87": [-0.11, 11.16, 6.77], "O91": [3.93, 6.54, 10.39], "O93": [6.32, 7.15, 9.85], "O95": [5.89, 0.53, 6.78], "O101": [0.72, 9.77, 9.51], "O107": [4.89, 2.81, 8.58], "Sr108": [9.42, 0.66, 9.89]}}, {"charge": "−1", "unpaired_electrons": 1, "carriers": "on or beside the defect", "formation_energy_in_r2scan_ev": 7.65, "correction_included_in_hse06_ev": 0.21, "bonds_of_the_added_Sr": "O at 2.26, O at 2.34, O at 2.37, O at 2.39, O at 2.41, O at 2.43, O at 2.47 Å", "atoms_with_most_spin": [{"atom": "O46", "spin": 0.85, "from_the_added_atom_angstrom": 2.5, "bonds": "Hf at 2.21, Hf at 2.26, Sr at 2.47 Å"}], "other_minima": [{"uncorrected_energy_over_this_in_hse06_ev": 0.36, "unpaired_electrons": 1}, {"uncorrected_energy_over_this_in_hse06_ev": 0.48, "unpaired_electrons": 1, "carriers": "some trapped elsewhere in the film"}], "unpaired_electrons_tried_in_either_method": [1], "starts": {"HSE06": 3, "r²SCAN": 10}, "largest_force_ev_per_angstrom": 0.019, "relaxed_positions_of_atoms_that_moved_over_0.15_angstrom": {"Hf9": [0.2, 3.56, 9.84], "Hf26": [1.41, 10.56, 7.77], "O41": [9.72, 5.45, 9.61], "O43": [7.35, 1.17, 8.8], "O46": [0.8, 12.47, 8.82], "O50": [8.88, 3.01, 10.21], "O56": [0.63, 11.04, 0.68], "O62": [6.93, 4.85, 10.56], "O69": [8.44, 10.68, 0.45], "O73": [8.5, 9.48, 9.19], "O87": [-0.07, 11.14, 6.72], "O101": [0.7, 9.82, 9.53]}}, {"charge": "−2", "unpaired_electrons": 0, "lowest_of_the_charges_tried_at_fermi_levels": "above 1.87 eV", "formation_energy_in_r2scan_ev": 8.39, "correction_included_in_hse06_ev": 0.56, "bonds_of_the_added_Sr": "O at 2.32, O at 2.36, O at 2.36, O at 2.40, O at 2.41, O at 2.43, O at 2.59 Å", "unpaired_electrons_tried_in_either_method": [0], "starts": {"HSE06": 2, "r²SCAN": 8}, "largest_force_ev_per_angstrom": 0.04, "relaxed_positions_of_atoms_that_moved_over_0.15_angstrom": {"Hf8": [6.72, 2.83, 9.54], "Hf9": [0.21, 3.51, 9.87], "Hf17": [3.07, 2.14, 9.76], "Hf26": [1.44, 10.66, 7.83], "O41": [9.71, 5.42, 9.62], "O43": [7.35, 1.17, 8.8], "O46": [1.18, 12.42, 8.98], "O50": [8.87, 2.98, 10.21], "O56": [0.59, 11.02, 0.67], "O58": [1.84, 2.69, 0.09], "O62": [6.91, 4.83, 10.54], "O65": [3.26, 0.43, 8.63], "O73": [8.51, 9.48, 9.16], "O87": [-0.12, 11.15, 6.8], "O95": [5.89, 0.57, 6.79], "O101": [0.71, 9.79, 9.52], "O107": [4.88, 2.83, 8.55], "Sr108": [9.42, 0.71, 9.9]}}]}